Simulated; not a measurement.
{"property": "migration barrier of a dopant or an impurity", "host": "ZnTe", "host_structure": "zinc-blende", "guest": "Cu", "defect": "interstitial Cu", "charge": 1, "unpaired_electrons": 0, "choice_of_charge": "A rough first look in r²SCAN tried the charges +2, +1 and 0, and set aside +2, for which it had no lowest form that held its carriers. This one was taken as the lowest of the rest over part of the gap. It needn't be the stable one at a given Fermi level.", "definition": "The highest point of the lowest path that was found on which the guest can travel without end in at least one direction, counted from the defect's lowest form (a form is a relaxed local minimum), at a fixed charge and spin. As for diffusion in equilibrium, the path needn't pass through that form, though a guest that starts there has to get out of it first. The guest may take a host atom's site while that atom stays beside it (within 3.3 Å for the lowest form, unless the path has a lower one, and about 4.7 Å on the way, or 0.3 Å more in the larger cell). It leaves out the energy to form the defect, and any trapping at others.", "method": "Plane-wave PAW DFT in our DFT code, on the host's r²SCAN lattice, with the supercell fixed and all atoms free. Forms were relaxed from many starts and joined by climbing-image elastic bands, in r²SCAN at 420 eV, in 64 sites with 2×2×2 k-points. The search then went on from its low forms and hops in 128 sites with one mean-value k-point. In all it took 67 relaxations and 24 bands in r²SCAN. r²SCAN's barrier is from single points on the deciding structures, at 520 eV with 2×2×2 k-points. HSE06's adds to each of those the change from r²SCAN to HSE06 in the 64-site cell, where both relaxed the forms and the bands. HSE06 had no search of its own. The barrier has no spin polarisation. Single points at 420 eV, with the searches' k-points, then tested the lowest form and the highest saddle against r²SCAN's triplet and, if that lay under 2.5 eV above, against a start with opposite spins. Warnings about magnetism can come from those. A charged cell has a uniform background, and no correction, which would nearly cancel in a barrier. There is no zero-point, thermal, spin–orbit or added dispersion term.", "known_errors": "Against measured barriers of interstitials, r²SCAN missed 13 in covalent semiconductors, mostly silicon, by 0.11 eV on average (at worst 0.75 too low); 5 of H, Li and He in TiO₂, SnO₂ and In₂O₃ by 0.42 eV on average (at worst 1.15 too low); and 10 loosely measured ones, most in nitrides, by 0.43 eV on average (at worst 1.15 too low). HSE06 did about as well. None was of a halogen or in HfO₂, ZrO₂ or Al₂O₃, and a measured barrier can include trapping or be along a harder direction. The search can miss a lower form or path. A second one, with other random starts and twice the effort, moved 3 of 97 barriers by over 0.1 eV. VASP, on the same structures, came within 0.02 eV of 18 r²SCAN barriers of closed-shell defects in hosts with a gap, on average, and 0.11 at worst.", "migration_barrier_eV": {"r2SCAN": 0.27, "HSE06": 0.19}, "r2SCAN_barrier_is_for_travel": "in all three dimensions", "directions": {"about": "These are r²SCAN's as relaxed, and those by extent count from form A. Directions and planes are in the conventional cell, and stand for their equivalents, which together may span more dimensions than one path does. All but the lowest had a lighter search, and so are upper bounds.", "r2SCAN_barriers_by_extent_of_travel_eV": {"in all three dimensions": 0.29}}, "path": {"about": "Structures and energies here are r²SCAN's as relaxed, before the final single points, and energies count from form A. A letter stands for all of a form's copies by symmetry, and a hop may be taken either way. Up to five of the lowest forms are listed, with those on the path. Other atoms than those named may lie well off their sites.", "forms": {"A": {"r2SCAN_energy_eV": 0.0, "is": "Cu between the sites. Nearest to the guest are 3 Te at 2.59 Å and 3 Zn at 2.62 to 2.63 Å."}, "B": {"r2SCAN_energy_eV": 0.12, "is": "Cu between the sites. Nearest to the guest are 4 Te at 2.67 to 2.70 Å and 6 Zn at 3.03 to 3.16 Å."}, "C": {"r2SCAN_energy_eV": 0.68, "is": "Cu on a site of Zn, with a displaced Zn atom 2.4 Å from it. Nearest to the guest are 1 Zn at 2.40 Å and 4 Te at 2.56 to 2.72 Å."}, "D": {"r2SCAN_energy_eV": 0.69, "is": "Cu on a site of Zn, with a displaced Zn atom 2.6 Å from it. Nearest to the guest are 1 Zn at 2.58 Å and 4 Te at 2.62 to 2.64 Å."}}, "hops": [{"hop": 1, "between": ["A", "A"], "largest_moves": "Cu by 2.3 Å", "r2SCAN_energies_along_it_eV": [0.0, 0.12, 0.29, 0.21, 0.07, 0.03], "is_the_highest": true}, {"hop": 2, "between": ["A", "A"], "largest_moves": "Cu by 2.0 Å", "r2SCAN_energies_along_it_eV": [0.0, 0.11, 0.12, 0.11, 0.04, 0.0]}], "a_sequence_of_hops_that_repeats": [1, 2], "at_the_highest_saddle": "Nearest to the guest are 2 Zn at 2.55 to 2.58 Å, 1 Te at 2.70 Å, 2 Zn at 2.90 to 2.92 Å and 4 Te at 3.05 to 3.09 Å."}, "r2SCAN_as_relaxed_by_sites_in_the_supercell_eV": {"64": 0.28, "128": 0.29, "64, for the larger cell's form and saddle": 0.28}, "structures": {"about": "The cells are the host's r²SCAN ones. The atoms are those within 4.5 Å of the guest, in Å from it, as r²SCAN relaxed them. The saddle needn't lie beside the lowest form.", "space_group": "F-43m (216)", "conventional_cell_ang": [[6.114, 0.0, 0.0], [0.0, 6.114, 0.0], [0.0, 0.0, 6.114]], "supercell_ang": [[0.0, 12.227, 12.227], [12.227, 0.0, 12.227], [12.227, 12.227, 0.0]], "lowest_form": ["Cu 0.00 0.00 0.00", "Te 2.32 -0.82 -0.82", "Te -0.82 2.32 -0.83", "Te -0.82 -0.83 2.32", "Zn -2.41 0.73 0.73", "Zn 0.74 0.73 -2.42", "Zn 0.74 -2.42 0.73", "Te 2.25 2.25 2.25", "Zn 0.75 0.74 3.82", "Zn 0.75 3.82 0.74", "Zn 3.82 0.74 0.74", "Te -3.87 -0.81 -0.81", "Te -0.81 -0.81 -3.88", "Te -0.81 -3.88 -0.81", "Zn -2.34 -2.34 -2.34"], "highest_saddle": ["Cu 0.00 0.00 0.00", "Zn -1.58 1.60 1.21", "Zn 1.63 -1.61 1.19", "Te 0.02 -0.01 2.70", "Zn -1.49 -1.53 -1.95", "Zn 1.55 1.51 -1.95", "Te -3.02 0.00 -0.39", "Te 0.01 3.03 -0.39", "Te 0.03 -3.06 -0.39", "Te 3.07 -0.02 -0.39", "Te 0.02 -0.01 -3.48"]}, "warnings_in_any_run_including_those_set_aside": {"cutoff_below_recommended": "The cutoff of 420 eV is below the recommended 500 eV.", "lost_moment": "An atom or the cell lost its initial magnetic moment.", "neb_end_point": "The last end point is roughly 0.004 eV above its minimum, with a residual force of 0.0369 eV/Å, so the barrier from this end point is underestimated."}, "run_times": ["a first look at one charge, with several r²SCAN relaxations side by side, in our DFT code (65 atoms): 1,438 s on 16 vCPUs (AMD EPYC).", "a stretch of the search, which is many r²SCAN relaxations and elastic bands, in our DFT code, 3 runs (65 to 129 atoms): 1,671 to 6,277 s each on 16 vCPUs (AMD EPYC).", "r²SCAN single point, in our DFT code, 2 runs (65 atoms): 85 to 91 s each on 16 vCPUs (AMD EPYC).", "r²SCAN single point, at the higher cutoff and on the finer mesh, in our DFT code, 4 runs (129 atoms): 232 to 387 s each on 16 vCPUs (AMD EPYC).", "relaxations in r²SCAN and then in HSE06, in our DFT code, 2 runs (65 atoms): 379 to 414 s each on 16 vCPUs (AMD EPYC).", "elastic bands in r²SCAN and then in HSE06, with their ends' relaxations, in our DFT code, 2 runs (65 atoms): 856 to 880 s each on 32 vCPUs (AMD EPYC).", "HSE06 single point, in our DFT code (65 atoms): 406 s on 16 vCPUs (AMD EPYC).", "r²SCAN single points that test a closed shell against spin-polarised states, in our DFT code (129 atoms): 538 s on 16 vCPUs (AMD EPYC).", "r²SCAN and HSE06 single points that test a closed shell against spin-polarised states, in our DFT code, 2 runs (65 atoms): 2,222 to 2,423 s each on 16 vCPUs (AMD EPYC)."]}